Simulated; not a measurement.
{"formula": "La5Sb3Br", "space_group": "P6_3/mcm", "property": "surface energy and work function", "of": {"face": "(0 0 0 1)", "terminations": ["2 La (out of La2Br), with La3Sb3 at 1.69 Å beneath it as cut", "Br (out of La2Br), with La3Sb3 at 1.69 Å beneath it as cut"]}, "method": {"name": "r²SCAN+rVV10 on a slab", "program": "dft", "known_error": "In our r²SCAN tests, work functions were 0.2 eV too low on average and up to 0.7 (37 faces of 16 crystals), and five elements' mean surface energies within 21% of measurement; compounds' are untested."}, "notes": ["The slab was started in the crystal's magnetic order, and no other was tried at the face.", "The surface stress is rough: in our test on one face of a metal, it went from 0.8 to 1.9 N/m with the mesh and the thickness.", "The cut shares one plane's atoms unevenly between the two sides, and a face that ends in a whole plane can have very different values.", "The cut breaks 14.9 La–Sb (3.45 to 3.53 Å), 9.9 La–La (3.38 to 3.91 Å) and 3.7 La–Br (3.15 Å) bonds per nm², for the two new faces together.", "The slab's two sides differ, so its energy and stress are their means, and any pair of numbers is in the order of the terminations.", "The slab is bare and stoichiometric. A learned potential (PET-OMat) chose its cut and starting positions, from which r²SCAN+rVV10 relaxed it, with its middle held. A reconstruction may have been missed, and no other thickness was tried.", "The values leave out spin–orbit coupling."], "structure": {"cell": {"a": 9.639, "c": 6.756}, "sites": [["La", "4d", "1/3", "2/3", 0], ["La", "6g", 0.2756, 0, 0.25], ["Sb", "6g", 0.6181, 0, 0.25], ["Br", "2b", 0, 0, 0]], "relaxed_in": "r²SCAN+rVV10", "starting_structure": "a calculated one from the Materials Project", "slab": {"atoms": 36, "thickness_A": 13.5, "surface_cell": {"a": 9.64, "b": 9.64, "gamma": 120.0}}}, "values": {"mean_surface_energy_J_per_m2": 0.94, "work_function_eV": [2.45, 3.41], "mean_tensile_surface_stress_averaged_over_directions_N_per_m": 0.8, "outer_atoms_move_out_from_slab_middle_A": [{"La": -0.19}, {"Br": 0.15}]}, "ground_state": {"method": "r²SCAN+rVV10", "program": "dft", "energy_above_hull_meV_per_atom": 0, "magnetic_order": "none"}, "notes_on_the_results": {"notes": ["Another cut of this face gives 0.93 J/m², as the mean of its two sides.", "Another cut of this face gives 0.95 J/m²."]}, "run_times": {"this_property": ["The learned potential PET-OMat, first guess at the structure, which DFT may not use (18 atoms): 12 s on 4 vCPUs (Intel Xeon).", "The learned potential PET-OMat, screening and relaxations of candidate slabs, 3 runs (at most 96 atoms): from 52 s (1 face) to 2.5 min (12 faces) on 16 vCPUs, summing to 4.5 min.", "r²SCAN+rVV10 relaxation in a fixed cell, 4 runs (36 atoms, spin-polarised, cell with vacuum): from 4.7 min (16 k-points, 6 steps) to 18 min (24 k-points, 5 steps) on 16 vCPUs (Intel Xeon), summing to 40 min.", "r²SCAN+rVV10 relaxation in a fixed cell, 2 runs (72 atoms, spin-polarised, cell with vacuum): 14 min (12 k-points, 4 steps) and 15 min (8 k-points, 6 steps) on 32 vCPUs (Intel Xeon).", "r²SCAN+rVV10 single point, 16 runs (spin-polarised): from 3.5 min (36 atoms, 36 k-points, cell with vacuum) to 26 min (72 atoms, 24 k-points, cell with vacuum) on 16 vCPUs (Intel Xeon), summing to 3.0 h.", "Together these used 74 vCPU-hours.", "These runs were for 6 cuts of its faces together."]}}